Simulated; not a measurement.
{"material": "amorphous Sb₃₀Ga₂₃Te₄₇", "nominal_atomic_percent": {"Ga": 23.0, "Sb": 30.0, "Te": 47.0}, "how_its_cells_were_made": "A learned potential (a NEP) cooled 6 melts of about 100 atoms (starting temperature 1200 K) at 0.7 K/ps, under 0.3 GPa, and another, PET-MAD, annealed them. VASP, in r²SCAN+rVV10 without spin, then relaxed each glass's atoms and volume at 0 K. The melts were cooled under a load, which was chosen to bring six trial glasses near their measured densities. So fast a quench leaves more disorder than a real glass has, and the composition may really crystallise or unmix.", "cell": "Number 2 of 6. One cell's values scatter about the glass's.", "atoms_in_the_cell": {"Ga": 23, "Sb": 31, "Te": 48}, "structure": {"method": "A learned potential's quench, last relaxed in r²SCAN+rVV10 by our DFT code.", "cubic_cell_side_angstrom": 15.084, "positions_angstrom": {"Ga": [[1.41, 14.07, 11.95], [14.88, 6.88, 8.43], [9.23, 4.13, 6.43], [8.6, 10.26, 4.56], [8.77, 12.13, 7.98], [2.13, 7.18, 5.92], [3.44, 14.94, 0.17], [0.3, 10.22, 5.64], [0.46, 10.15, 11.36], [4.02, 14.96, 8.8], [11.34, 7.35, 12.39], [6.05, 0.66, 2.99], [5.36, 11.65, 1.74], [9.49, 14.37, 11.41], [13.04, 9.46, 2.75], [0.47, 14.05, 6.69], [0.21, 2.05, 14.17], [3.21, 7.52, 10.51], [11.91, 12.29, 5.39], [8.19, 2.09, 9.18], [8.85, 7.77, 8.38], [5.49, 2.46, 6.92], [11.17, 5.01, 8.96]], "Sb": [[9.38, 7.28, 2.63], [0.6, 3.88, 3.35], [1.09, 2.81, 7.08], [11.55, 2.7, 12.67], [8.83, 10.5, 13.13], [8.64, 4.54, 14.83], [3.59, 2.65, 12.77], [2.06, 1.66, 4.59], [8.33, 0.02, 0.26], [12.35, 0.8, 4.29], [3.29, 8.1, 0.36], [7.81, 4.87, 2.51], [5.13, 10.29, 7.8], [5.35, 0.47, 13.48], [13.96, 6.65, 11.94], [1.52, 7.89, 2.66], [2.83, 5.62, 3.88], [13.01, 11.12, 13.94], [6.21, 7.57, 7.73], [11.33, 9.99, 11.9], [9.5, 3.07, 4.03], [7.17, 10.22, 10.8], [5.13, 9.71, 12.85], [7.31, 8.73, 1.26], [12.65, 2.36, 1.81], [4.82, 9.17, 2.61], [10.27, 2.22, 0.12], [7.42, 8.04, 13.62], [5.02, 5.15, 13.14], [11.74, 4.7, 3.27], [12.8, 0.04, 12.46]], "Te": [[11.97, 13.4, 3.01], [4.79, 5.73, 0.8], [14.7, 12.54, 10.89], [13.68, 4.1, 14.14], [14.04, 7.11, 1.93], [7.07, 4.27, 8.04], [2.49, 2.48, 0.3], [3.94, 13.86, 11.2], [14.53, 0.87, 8.11], [13.7, 4.74, 9.58], [14.53, 7.67, 5.91], [0.44, 1.42, 11.66], [11.27, 9.77, 4.92], [2.37, 6.07, 12.55], [10.61, 2.49, 8.09], [10.56, 6.41, 6.78], [3.05, 13.56, 6.81], [5.51, 12.12, 14.26], [10.71, 6.45, 14.89], [13.61, 4.06, 5.31], [7.51, 13.02, 10.19], [15.08, 14.87, 4.17], [8.36, 1.7, 11.75], [8.43, 14.59, 3.08], [14.38, 0.02, 0.47], [11.61, 14.5, 9.95], [11.39, 10.09, 0.9], [7.67, 7.86, 4.86], [8.09, 11.38, 2.11], [14.0, 11.92, 7.12], [15.04, 9.08, 13.72], [10.17, 13.83, 6.61], [10.12, 10.02, 8.59], [3.46, 2.46, 8.7], [5.79, 7.04, 10.48], [15.06, 11.05, 3.19], [2.78, 10.04, 10.26], [13.78, 8.73, 9.88], [4.09, 13.93, 2.61], [1.39, 13.4, 14.56], [2.33, 6.15, 8.39], [3.04, 9.72, 5.74], [6.61, 0.27, 7.83], [9.57, 6.2, 10.69], [10.47, 13.55, 13.74], [6.93, 11.75, 6.07], [6.24, 2.15, 0.76], [5.31, 2.8, 4.38]]}}, "density": {"method": "The volume that VASP's r²SCAN+rVV10 gave after the learned potential's quench.", "known_error": "It was about 4% under the measured density in 32 chalcogenide glasses and films.", "g_per_cm3": 5.57}, "thermal_conductivity": {"method": "Calculated by the harmonic theory of Allen and Feldman, in r²SCAN+rVV10 without spin, by our plane-wave PAW DFT code. That relaxed the cell's atoms again at its volume, to 0.003 eV/Å, and found its force constants by perturbation theory, at 420 eV and Γ. They were interpolated to 4×4×4 wavevectors. The long-ranged forces of the Born charges are left out in this cell, where the filled and empty levels at that k-point, which may be a defect's, lie within 0.5 eV, and the levels there are smeared by 0.05 eV. A mode's diffusivity sums its couplings to the others by the heat flux, and we gave that sum's delta function a Gaussian's standard deviation of 0.31 meV, which is four spacings of the lower half of the modes. The modes have Bose–Einstein statistics, and the structure is frozen at every temperature. Anharmonicity, the long free paths of sound waves, any electrons' heat and a film's interfaces are left out.", "known_error": "It usually reads low, and it failed its check on changes. For about 35 chalcogenide glasses and films at room temperature, it gave a median of about 0.75 of the measured value, and 0.6 to 1.15 for eight in ten. Most bulk selenides read about 0.7, as did Ge₂Sb₂Te₅, the best-measured film, while one laboratory's films and two Te-rich glasses mostly read high. It followed the changes among bulk Ge–Ga–Se glasses, but among like tellurides it did worse than assuming none. Other temperatures are unchecked, and many such glasses soften or crystallise below 600 K.", "at_300_k_w_per_m_k": 0.138, "along_x_y_and_z_at_300_k_w_per_m_k": [0.152, 0.125, 0.137], "by_temperature_w_per_m_k": {"100 K": 0.13, "150 K": 0.134, "200 K": 0.136, "250 K": 0.137, "300 K": 0.138, "400 K": 0.138, "500 K": 0.138, "600 K": 0.139}}, "run_times": ["r²SCAN+rVV10 relaxation, perturbation theory and Allen–Feldman sums in our DFT code (102 atoms): 4,119 s on 16 vCPUs (AMD EPYC)."]}